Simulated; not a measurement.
{"formula": "Cu2HgSiSe2S2", "space_group": "Pmn2_1", "property": "random alloy", "of": {"alloy": "Cu2HgSi(Se1-xSx)4", "x": 0.5}, "method": {"name": "r²SCAN on a special quasirandom cell of 96 atoms, at 0 K and without the entropy of mixing; the gap is HSE06's without spin–orbit coupling, self-consistent on one k-point, plus what a dense mesh adds in the end members, and with degenerate band edges averaged", "program": "The DFT code, and icet 4.0 for the arrangement", "known_error": "In our tests on 80 compounds of Cu or Ag, HSE06 missed the measured gap by 0.35 eV on average, and was usually too narrow; in 15 alloys, mostly of tetrahedral semiconductors, its bowing was 0.2 eV off on average."}, "notes": ["The distances are means over each shared site's 4 nearest atoms.", "Se is spread evenly over 3 kinds of site, though real atoms may prefer one.", "The formation energy is relative to fcc Cu, solid Hg, diamond Si, trigonal Se and orthorhombic S₈."], "caution": "Some of these results are doubtful; see the notes after them.", "values": {"band_gap_eV": 1.31, "band_gap_with_spin_orbit_eV": null, "gap_type": null, "valence_top_at": "Γ", "conduction_bottom_at": "Γ", "bowing_at_this_x_eV": 0.13, "end_members_gaps_in_this_structure_eV": {"Cu2HgSiSe4": 1.05, "Cu2HgSiS4": 1.64}, "mixing_energy_meV_per_atom": 6.5, "interaction_parameter_eV_per_shared_site": 0.052, "formation_energy_eV_per_atom": -0.417, "density_g_per_cm3": 5.76, "volume_Å3_per_atom": 20.83, "volume_above_vegards_law_percent": 0.0, "mean_nearest_neighbour_distances_Å": {"Cu–Se": 2.43, "Cu–S": 2.3, "Hg–Se": 2.66, "Hg–S": 2.61, "Si–Se": 2.29, "Si–S": 2.16}}, "structure": {"cell": {"a": 7.82, "b": 6.629, "c": 6.428}, "sites": [["Cu", "4b", 0.2512, 0.1739, 0], ["Hg", "2a", 0, 0.6507, 0.0042], ["Si", "2a", 0, 0.3199, 0.4943], [{"Se": 0.5, "S": 0.5}, "2a", 0, 0.2885, 0.8389], [{"Se": 0.5, "S": 0.5}, "2a", 0, 0.6457, 0.4094], [{"Se": 0.5, "S": 0.5}, "4b", 0.2246, 0.1581, 0.364]], "relaxed_in": "r²SCAN", "starting_structure": "one between the relaxed Cu2HgSiSe4 and Cu2HgSiS4, both begun in the structure of Cu2HgSiSe4, which is a calculated one from the Materials Project"}, "ground_state": {"method": "r²SCAN", "program": "dft", "energy_above_hull_meV_per_atom": 25}, "notes_on_the_results": {"notes": ["The direct and indirect gaps are too close to tell which is the smaller.", "The gap with spin–orbit coupling has no value, since an end member's gap in r²SCAN is too narrow for the coupling's change to be told. Taken as it stands, the coupling's change of −0.01 eV would give 1.30 eV.", "Among measured and predicted phases the hull is of Cu5Si2S7 (C2), Cu2HgSiSe4 (Pmn2_1), Hg2SiSe4 (I-4), HgSe (P3_221) and Hg, and lies 19 meV per atom below the end members in this structure, from which the mixing energy is taken.", "The structure is the supercell's average, in Cu2HgSiSe4's symmetry, and the atoms lie up to 0.23 Å from its sites. A learned potential took the relaxation's first steps, and DFT finished it.", "The Cu₅Si₂S₇ on the hull lies 8 meV per atom below a measured form, which is in space group Cc (COD 2107232).", "The HgSe on the hull lies 5 meV per atom below its usual form, which is in space group F-43m (COD 9000047)."]}, "run_times": {"this_property": ["r²SCAN single point, 6 runs (16 atoms): from 11 s (36 k-points, light settings) to 33 s (120 k-points) on 4 vCPUs (AMD EPYC), summing to 2.1 min.", "r²SCAN relaxation (16 atoms, 54 k-points, 5 steps): 11 s on 16 vCPUs (AMD EPYC).", "r²SCAN single point with band energies (16 atoms, 72 k-points, bands at 93 k-points): 20 s on 16 vCPUs (AMD EPYC).", "r²SCAN single point with band energies (16 atoms, 72 k-points, bands at 4 k-points): 22 s on 4 vCPUs (AMD EPYC).", "r²SCAN+SOC single point with band energies, 2 runs (16 atoms, 36 k-points): 23 s (with a search for the band edges over many further k-points) and 37 s (bands at 13 k-points) on 16 vCPUs (AMD EPYC).", "The learned potential PET-MAD, first guess at the structure, which DFT may not use (16 atoms): 18 s on 4 vCPUs (Intel Xeon).", "r²SCAN single point, 5 runs (16 atoms): from 32 s to 55 s (both of those: 48 k-points) on 4 vCPUs (Intel Xeon), summing to 3.4 min.", "r²SCAN relaxation, 2 runs: 11 s (16 atoms, 72 k-points, 5 steps) and 2.3 min (96 atoms, 2×2×2 k-mesh, 4 steps) on 16 vCPUs (Intel Xeon).", "r²SCAN single point with band energies, 2 runs: 18 s (16 atoms, 72 k-points, bands at 95 k-points) and 34 s (96 atoms, 1 k-point, bands at 2 k-points) on 16 vCPUs (Intel Xeon).", "r²SCAN single point with band energies, 3 runs (16 atoms): from 13 s (6 k-points, bands at 3 k-points) to 27 s (72 k-points, bands at 4 k-points) on 4 vCPUs (Intel Xeon), summing to 60 s.", "The learned potential PET-MAD, relaxations of the shaken end members, with the choice of their supercell (96 atoms): 67 s on 4 vCPUs (AMD EPYC).", "HSE06 single point with band energies, 4 runs (16 atoms, bands at 3 k-points): from 28 s (6 k-points) to 1.8 min (54 k-points) on 16 vCPUs (Intel Xeon), summing to 4.3 min.", "icet and the learned potential PET-MAD, search for a special quasirandom structure, and its relaxation to start DFT from (96 atoms): 52 s on 4 vCPUs (AMD EPYC).", "r²SCAN+SOC single point with band energies, 2 runs (16 atoms, 6 k-points, bands at 3 k-points): 42 to 64 s each on 4 vCPUs (Intel Xeon).", "HSE06 single point with unfolded bands (96 atoms, 1 k-point, bands at 2 k-points): 31 min on 32 vCPUs (Intel Xeon).", "Together these used 20 vCPU-hours.", "Of these, the runs added for a random alloy's supercell (methods run: r²SCAN, a learned potential, HSE06, r²SCAN+SOC) used 20 vCPU-hours.", "A calculation may also rest on runs that weren't added for it.", "Its runs, timed or not, include those on its pure end members."]}}